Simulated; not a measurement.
{"formula": "K2AgRhBr6", "space_group": "P-3m1", "property": "electric field gradients and quadrupole couplings", "method": {"name": "r²SCAN+rVV10", "program": "dft", "known_error": "In our tests on 74 crystals, 83 quadrupole couplings of various elements lay typically 10% from the measured ones, and within 25% four times in five, though small ones can be far off."}, "notes": ["The gradients are for atoms at rest. Vzz is the tensor's principal value of largest size. A coupling is the size of eQVzz/h, for the isotope's tabulated quadrupole moment Q (Stone, IAEA, INDC(NDS)-0833, 2021).", "The remaining notes are on the crystal's structure and ground state.", "r²SCAN+rVV10 puts Cu's and Ag's filled d levels too high, so such a compound's gap is typically 1 to 2 eV too narrow, and can close."], "structure": {"cell": {"a": 7.201, "c": 6.762}, "sites": [["K", "2d", "1/3", "2/3", 0.314], ["Ag", "1a", 0, 0, 0], ["Rh", "1b", 0, 0, 0.5], ["Br", "6i", 0.1645, 0.8355, 0.713]], "relaxed_in": "r²SCAN+rVV10", "starting_structure": "a calculated one, made by putting other elements into a structure from the Materials Project or the Crystallography Open Database and relaxing it with the learned potential PET-OMat"}, "values": {"sites": {"K": {"Vzz_1e21_V_per_m2": 0.63, "asymmetry": 0.0, "isotope": "39K", "quadrupole_coupling_size_MHz": 0.917, "highest_NQR_line_MHz": 0.459}, "Ag": {"Vzz_1e21_V_per_m2": -1.99, "asymmetry": 0.0}, "Rh": {"Vzz_1e21_V_per_m2": 1.71, "asymmetry": 0.0}, "Br": {"Vzz_1e21_V_per_m2": 34.2, "asymmetry": 0.29, "Vzz_axis": "towards a neighbouring Rh", "isotope": "79Br", "quadrupole_coupling_size_MHz": 255, "highest_NQR_line_MHz": 129}}}, "ground_state": {"method": "r²SCAN+rVV10", "program": "dft", "energy_above_hull_meV_per_atom": 33, "magnetic_order": "none"}, "notes_on_the_results": {"notes": ["By Löwdin's projections, Br's p orbital along the axis of Vzz holds 1.60 electrons, and the two across it 1.93 each on average. These counts move charge from anions to cations, so they compare only between sites with like neighbours, and to about 0.03 electron. In our tests such counts followed large changes of a gradient, but not always those of about 10%."]}, "run_times": {"this_property": ["r²SCAN+rVV10 single point with electric field gradients (10 atoms, 150 k-points): 30 s on 4 vCPUs (Intel Xeon).", "r²SCAN+rVV10 single point (10 atoms, 150 k-points): 23 s on 4 vCPUs (Intel Xeon).", "Together these used 3.5 vCPU-minutes."]}}